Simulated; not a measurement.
{"formula": "CdZnTe2", "space_group": "Cm", "property": "point defect", "of": {"defect": "Mn on Zn's site", "site": ["Zn", "2a", 0.4921, 0, 0.4873]}, "method": {"name": "HSE06 supercell at one k-point, with the atoms held where r²SCAN+rVV10 left them after a search in PBEsol, and corrected for its size", "program": "VASP 6.6.1, with our DFT code for the band gap and the permittivities, and pydefect 0.10.1 for the correction", "known_error": "Twelve levels of V to Ni in five semiconductors, none an oxide or halide, lay 0.2 eV too near the valence band on average and up to 0.75."}, "notes": ["Charges from +3 to −1 were calculated, in a supercell of 48 atoms whose images lie 10.6 Å apart. There, at one mean-value k-point, away from Γ, VASP relaxed 26 defect structures with PBEsol, and then, with r²SCAN+rVV10, the best at each charge that the defect held. A relaxation stops, often at its first step in the second functional, once it is predicted to gain under 4 meV more in the first or 8 meV in the second, and that gain is counted. One that runs out of steps may have up to 50 meV left. The size correction (after Kumagai and Oba) uses a static permittivity of 10.0 to 10.6 by axis. Of two sites it is on the one that is lowest at a charge of +3, by 0.18 eV in PBEsol. Its other charges were started only there, and on another site its levels may differ.", "Where Mn has a partly filled d or f shell, its levels are less sure, since its structures and spins come from semilocal functionals, and a hybrid too can misplace such a shell.", "Only the nearest neighbours are listed, so longer bonds may be left out.", "The remaining notes are on the crystal's structure and ground state.", "The gap in r²SCAN+rVV10 is typically 20 to 30% too narrow, by our tests.", "With spin–orbit coupling a gap in r²SCAN+rVV10 is usually too narrow, so it needn't be nearer the real one than the gap without."], "structure": {"cell": {"a": 16.469, "b": 4.433, "c": 7.714, "beta": 117.39}, "sites": [["Cd", "2a", 0, 0, 0], ["Cd", "2a", 0.2414, 0, 0.9093], ["Zn", "2a", 0.4921, 0, 0.4873], ["Zn", "2a", 0.7496, 0, 0.4172], ["Te", "2a", 0.0501, 0, 0.6985], ["Te", "2a", 0.3097, 0, 0.3185], ["Te", "2a", 0.5676, 0, 0.248], ["Te", "2a", 0.8088, 0, 0.7966]], "relaxed_in": "r²SCAN+rVV10", "starting_structure": "a calculated one from the Alexandria database"}, "values": {"host_band_gap_eV": 1.84, "stable_charges": [0], "transition_levels": []}, "ground_state": {"method": "r²SCAN+rVV10", "program": "our DFT code", "energy_above_hull_meV_per_atom": 19, "magnetic_order": "none"}, "notes_on_the_results": {"notes": ["VASP then ran HSE06 on four of the defect's structures and on the perfect cell, with the atoms held. Those are the states that were stable in r²SCAN or might become so, with any other spin that lay lowest in PBEsol but that neither of the two could hold, and the hybrid hasn't tested any other charge. The valence-band top is the perfect cell's highest level, moved by r²SCAN's step from its k-point to the true top, and the gap of 1.8 eV is HSE06's by our DFT code. These values leave out spin–orbit coupling, which narrows the ground state's gap by 0.25 eV.", "The defect is neutral at every Fermi level, with no level found in the gap. No positive state was found to be stable in the gap (though the crossing (+1/0) lies only 0.22 eV inside the valence band). No negative state was found to be stable in the gap.", "Counting from the valence-band top, the study from r²SCAN+rVV10's energies, in the same gap, has no level in the gap.", "At a charge of 0, with five unpaired electrons and 98% of the atoms' spin on one Mn, it has 4 Te at 2.73 Å, where Zn had 4 Te at 2.66 Å.", "In HSE06 some of the charge is in a band at a charge of +3 and +2, so those are left out.", "The remaining notes are on the crystal's structure and ground state.", "Another structure of this formula, one from the Materials Project in space group I-42d, lies 15 meV per atom below the crystal."]}, "run_times": {"this_property": ["Our DFT code, r²SCAN single point, 2 runs (8 atoms): 11 s (45 k-points) and 26 s (160 k-points) on 4 vCPUs (AMD EPYC).", "Our DFT code, r²SCAN single point with band energies, 2 runs (8 atoms, 45 k-points): 12 s (bands at 5 k-points) and 32 s (bands at 92 k-points) on 4 vCPUs (AMD EPYC).", "Our DFT code, HSE06 single point (8 atoms, 72 k-points): 2.5 min on 16 vCPUs (AMD EPYC).", "Our DFT code, r²SCAN single point with band energies (8 atoms, 80 k-points, bands at 4 k-points): 19 s on 4 vCPUs (AMD EPYC).", "Our DFT code, r²SCAN DFPT Γ-point phonons, permittivity and Born charges with their ground state (8 atoms, 96 k-points, 450-point k-mesh for the density and further k-points of its own for the field's response): 2.1 min on 16 vCPUs (AMD EPYC).", "pydefect, finite-size charge corrections, 31 runs: 2 to 3 s each on 4 vCPUs (AMD EPYC), summing to 73 s.", "Its runs, timed or not, include those on the perfect crystal, and the semilocal search for the defect's structures."]}}